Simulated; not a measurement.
{"formula": "GaO", "space_group": "Immm", "property": "quasiparticle band gap", "method": {"name": "G₀W₀ from r²SCAN, without phonons or spin–orbit coupling, but for the values that name the coupling", "program": "dft", "known_error": "In our tests on 25 oxides such as SnO₂, CaO and LaAlO₃, G₀W₀ from r²SCAN missed 12 measured band gaps by 0.4 eV on average, either way, and lay 0.3 above 13 edges of absorption."}, "notes": ["For the gap with spin–orbit coupling, each band edge is moved as the coupling moves it in r²SCAN.", "Excitons absorb light below this gap: by some tens of meV in a covalent semiconductor, by up to several tenths of an eV in an oxide, and by 1 to 4 eV where molecular ions or separate groups, such as NO₂⁻ or VO₄³⁻, hold them.", "The DFT code gives the quasiparticle levels, and our own scripts extrapolate them in plane waves and k-points and interpolate them onto a denser mesh of k-points.", "Coordinates of k are in the reciprocal axes of the conventional cell.", "The remaining notes are on the crystal's structure and ground state.", "The crystal lies 73 meV per atom above another structure of this formula, one from our own calculations in space group Pbca."], "caution": "Some of these results are doubtful; see the notes after them.", "structure": {"cell": {"a": 3.29, "b": 3.954, "c": 8.229}, "sites": [["Ga", "4i", 0, 0, 0.1472], ["O", "4j", 0.5, 0, 0.2734]], "relaxed_in": "r²SCAN", "starting_structure": "a calculated one from the Alexandria database"}, "values": {"band_gap_eV": 3.7, "gap_type": "direct, or nearly so", "valence_top_at": "zone-boundary point k = (0, 0, 1)", "conduction_bottom_at": "zone-boundary point k = (0, 0, 1)", "least_direct_gap_eV": 3.7, "numerical_error_eV": 0.06, "quasiparticle_weight_at_valence_top": 0.79, "quasiparticle_weight_at_conduction_bottom": 0.82, "gap_between_the_same_states_in_r²SCAN_eV": 2.42, "gap_between_the_same_states_with_bare_exchange_eV": 9.7, "band_gap_with_spin_orbit_eV": 3.7, "least_direct_gap_with_spin_orbit_eV": 3.7}, "ground_state": {"method": "r²SCAN", "program": "dft", "energy_above_hull_meV_per_atom": 73, "band_gap_eV": 2.41, "magnetic_order": "none"}, "notes_on_the_results": {"notes": ["Other k-points, in another valley or along a flat band, lie so near an edge in energy that whether the gap is direct is too close to tell. Taken at face value, the valence band is about as high at a point near k = (0.13, 0, 1) as at the zone-boundary point k = (0, 0, 1).", "On 128 k-points, with the screening and the empty bands cut off at 100 eV, G₀W₀'s gap is an unconverged 3.56 eV. Extrapolating the mesh, from 48 and 128 points, changes that by −0.01 eV. Extrapolating the basis, by runs with harder PAW files and cutoffs of up to 400 eV on a coarser mesh, and by a remainder that is fitted to higher cutoffs in small cells, changes it by +0.15 eV. The numerical error is about ±0.06 eV, mostly from the basis.", "Spin–orbit coupling changes r²SCAN's gap by under 0.02 eV."]}, "run_times": {"this_property": ["G₀W₀@r²SCAN quasiparticle energies with their ground state, 6 runs (4 atoms): from 5 s (12 k-points, 141 bands, 100 eV screening cutoff) to 36 s (12 k-points, 999 bands, 400 eV screening cutoff) on 4 vCPUs (Intel Xeon), summing to 73 s.", "r²SCAN single point with band energies, 2 runs (4 atoms, 160 k-points): 3 s (bands at 2 k-points) and 6 s (bands at 30 k-points) on 4 vCPUs (Intel Xeon).", "r²SCAN+SOC single point with band energies (4 atoms, 160 k-points, with a search for the band edges over many further k-points): 17 s on 4 vCPUs (Intel Xeon).", "Together these used 6.6 vCPU-minutes."]}}